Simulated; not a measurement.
{"formula": "Sr2VS4", "space_group": "P2_1/m", "property": "electric field gradients and quadrupole couplings", "method": {"name": "r²SCAN+rVV10", "program": "dft", "known_error": "In our tests on 74 crystals, none a known magnet or with a U, 83 quadrupole couplings lay typically 10% from the measured ones, but small ones can be far off, and in four salts with nearly degenerate d orbitals Fe's Mössbauer splittings were mostly 1.6 to 3 times too large."}, "notes": ["The gradients are for atoms at rest. Vzz is the tensor's principal value of largest size. A coupling is the size of eQVzz/h, for the isotope's tabulated quadrupole moment Q (Stone, IAEA, INDC(NDS)-0833, 2021). A site's number counts its element's sites in the structure's order.", "The remaining notes are on the crystal's structure and ground state.", "Without a U, the gap in r²SCAN+rVV10 of a compound with moments on an open d shell can be several times too narrow.", "r²SCAN+rVV10 can choose the wrong magnetic order, or give one to a crystal that really has none."], "caution": "Some of these results are doubtful; see the notes after them.", "structure": {"cell": {"a": 6.691, "b": 6.59, "c": 8.238, "beta": 108.25}, "sites": [["Sr", "2e", 0.2157, 0.25, 0.0496], ["Sr", "2e", 0.2687, 0.25, 0.5687], ["V", "2e", 0.7677, 0.25, 0.1981], ["S", "2e", 0.5789, 0.25, 0.3739], ["S", "2e", 0.6027, 0.25, 0.923], ["S", "4f", 0.0037, 0.0013, 0.7387]], "relaxed_in": "r²SCAN+rVV10", "starting_structure": "a calculated one from the Alexandria database"}, "values": {"sites": {"Sr1": {"Vzz_1e21_V_per_m2": -3.96, "asymmetry": 0.87, "isotope": "87Sr", "quadrupole_coupling_size_MHz": 29.2, "highest_NQR_line_MHz": 4.56}, "Sr2": {"Vzz_1e21_V_per_m2": -2.7, "asymmetry": 0.53, "isotope": "87Sr", "quadrupole_coupling_size_MHz": 19.9, "highest_NQR_line_MHz": 3.25}, "V": {"Vzz_1e21_V_per_m2": 7.4, "asymmetry": 0.34, "Vzz_axis": "at 49° to its shortest bond (to S)", "isotope": "51V", "quadrupole_coupling_size_MHz": 9.3, "highest_NQR_line_MHz": 1.97}, "S1": {"Vzz_1e21_V_per_m2": -2.2, "asymmetry": 0.7, "isotope": "33S", "quadrupole_coupling_size_MHz": 3.7, "highest_NQR_line_MHz": 2.0}, "S2": {"Vzz_1e21_V_per_m2": 1.61, "asymmetry": 0.99, "isotope": "33S", "quadrupole_coupling_size_MHz": 2.7, "highest_NQR_line_MHz": 1.56}, "S3": {"Vzz_1e21_V_per_m2": -2.36, "asymmetry": 0.3, "isotope": "33S", "quadrupole_coupling_size_MHz": 3.97, "highest_NQR_line_MHz": 2.01}}}, "ground_state": {"method": "r²SCAN+rVV10", "program": "dft", "energy_above_hull_meV_per_atom": 51, "magnetic_order": "antiferromagnetic"}, "notes_on_the_results": {"notes": ["By Löwdin's projections, V's d orbitals hold 3.69 electrons, and dxy + dx²−y² − (dxz + dyz)/2 − dz² is +0.52, with z along the axis of Vzz. These counts move charge from anions to cations, so they compare only between sites with like neighbours, and to about 0.03 electron. A positive imbalance makes Vzz more positive, but uneven p orbitals, which aren't counted, often outweigh it.", "The gradients are those of the magnetic state, whose order, uneven filling of the orbitals or slight distortion can give a site a gradient or an asymmetry that the structure's symmetry forbids. Where it makes a site's atoms differ, the largest is given. Vzz runs from −2.36 to −2.05 at S3. An NQR line leaves out the hyperfine field of that order, which would split it.", "Where the asymmetry is near 1, Vzz's sign and axis say little.", "The remaining notes are on the crystal's structure and ground state.", "In its magnetic order, a distortion strains the crystal by up to 0.5% and shifts atoms by up to 0.04 Å, which is averaged out in the structure that is given."]}, "run_times": {"this_property": ["r²SCAN+rVV10 single point with electric field gradients (28 atoms, 63 k-points, spin-polarised): 75 s on 16 vCPUs (AMD EPYC).", "r²SCAN+rVV10 single point (28 atoms, 63 k-points, spin-polarised): 1.8 min on 16 vCPUs (AMD EPYC).", "Together these used 48 vCPU-minutes."]}}